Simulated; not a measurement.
{"formula": "ScMg2Rh", "space_group": "Cmcm", "property": "Bader charges", "method": {"name": "r²SCAN, with Bader's analysis of the density", "program": "our DFT code", "known_error": "In our tests on over 100 crystals, our DFT code's and VASP's mean charges of an element differed by 0.01 e in the median, and by about 0.3 e at most, in perchlorates, where our DFT code's match a calculation with all the electrons."}, "notes": ["A Bader charge is not an oxidation state: in a salt it's usually smaller, and in an alloy it also counts how the atoms share the space.", "Our own script averages the atoms' charges, and gives any maximum of the density on a bond between two like atoms of a non-metal or metalloid to those atoms.", "Electrons between the atoms, as in an electride, count as an atom's unless the density has a maximum there."], "values": {"mean_charges_e": {"Sc": 1.41, "Mg": 1.2, "Rh": -3.82}, "mean_basin_volumes_Å3": {"Sc": 13.9, "Mg": 9.8, "Rh": 45.0}}, "structure": {"cell": {"a": 3.911, "b": 9.452, "c": 8.493}, "sites": [["Sc", "4c", 0, 0.0627, 0.25], ["Mg", "8f", 0, 0.3506, 0.0582], ["Rh", "4c", 0, 0.7518, 0.25]], "relaxed_in": "r²SCAN", "starting_structure": "a calculated one from the Alexandria database"}, "ground_state": {"method": "r²SCAN", "program": "our DFT code", "energy_above_hull_meV_per_atom": 99, "magnetic_order": "none"}, "run_times": {"this_property": ["Our DFT code, r²SCAN single point with Bader charges (8 atoms, 576 k-points): 34 s on 4 vCPUs (Intel Xeon)."]}}